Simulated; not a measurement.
{"formula": "FeCu4ZnAl2", "space_group": "P4/mmm", "property": "relaxed structure and formation energy", "method": {"name": "r²SCAN", "program": "dft", "known_error": "On magnetic metals in our tests, it missed measured formation enthalpies by 0.08 eV per atom and volumes by 2% on average. Its competing phases and elements may have used any of our builds. Put on one zero, their energies agreed within 0.13 meV per atom in nine of ten, but about one magnetic run in fifty ended in another state."}, "notes": ["The hull is built from a list of measured and predicted phases of these elements, in the same method. Most of those were relaxed by a learned potential and then loosely by DFT, which in a few left the potential's cell as it was.", "In our tests the cohesive energies of 22 transition metals missed by 0.4 eV per atom on average, and a compound carries its elements' errors in proportion.", "The states at the Fermi level are averaged over about 0.1 eV.", "A label such as Al1 counts that element's sites, in the structure's order.", "Our list of phases has no other structure of this formula, so none was compared.", "r²SCAN puts the magnetic metals Cr, Fe and Co too low in energy beside many of their compounds, so one that has been made can seem unstable, most of all where that element is among its competing phases. In our tests, the formation energies of CoSb, Co₂P, Zr₂Co, HfCo₂, FeGe, FeSi and Cr₃Si lay about 0.1 to 0.2 eV per atom above measured ones, but those of Pt's alloys with Cr or Fe (CrPt₃, FePt, FePt₃ and Fe₃Pt) lay about as far below.", "r²SCAN can give a metal moments that are too large, or that the real one lacks, and can choose the wrong order."], "values": {"formation_energy_eV_per_atom": -0.134, "energy_above_hull_meV_per_atom": 75, "cohesive_energy_eV_per_atom": 3.75, "band_gap_eV": 0.0, "states_at_fermi_level_per_eV_per_atom": 0.22, "unenhanced_sommerfeld_coefficient_mJ_per_K2_per_mol_of_atoms": 0.52, "density_g_per_cm3": 7.13, "volume_Å3_per_atom": 12.5, "magnetic_order": "ferromagnetic", "kind_of_order_is_decided_in_this_method": true, "net_moment_μB_per_formula_unit": 2.82, "dimensions_of_bonding": 3, "is_polar": false, "nearest_neighbours_Å": {"Cu–Al": 2.53, "Fe–Cu": 2.53, "Cu–Zn": 2.54}, "neighbours": {"Fe": "8 Cu at 2.53 Å and 4 Al at 2.84 Å", "Cu": "2 Fe at 2.53 Å, 4 Al (2 at 2.53 and 2 at 2.54 Å), 2 Zn at 2.54 Å and 4 Cu at 2.84 Å", "Zn": "8 Cu at 2.54 Å and 4 Al at 2.84 Å", "Al1": "8 Cu at 2.54 Å and 4 Zn at 2.84 Å", "Al2": "8 Cu at 2.53 Å and 4 Fe at 2.84 Å"}, "lowest_mixture_of_other_formulas": [{"formula": "Cu9Al4", "space_group": "P-43m", "share_of_atoms": 0.609, "formation_energy_eV_per_atom": -0.23, "structure_is_from": "the Materials Project"}, {"formula": "Cu5Zn8", "space_group": "I-43m", "share_of_atoms": 0.203, "formation_energy_eV_per_atom": -0.126, "structure_is_from": "the Materials Project"}, {"formula": "Fe2Al", "space_group": "P-3m1", "share_of_atoms": 0.188, "formation_energy_eV_per_atom": -0.227, "structure_is_from": "Alexandria"}], "energy_above_that_mixture_meV_per_atom": 75}, "structure": {"cell": {"a": 4.023, "c": 6.179}, "sites": [["Fe", "1a", 0, 0, 0], ["Cu", "4i", 0, 0.5, 0.2492], ["Zn", "1d", 0.5, 0.5, 0.5], ["Al", "1b", 0, 0, 0.5], ["Al", "1c", 0.5, 0.5, 0]], "relaxed_in": "r²SCAN", "before_relaxation": {"source": "a calculated one from the Open Quantum Materials Database", "space_group": "P4/mmm", "cell": {"a": 4.056, "c": 6.151}, "sites": [["Fe", "1a", 0, 0, 0], ["Cu", "4i", 0, 0.5, 0.2486], ["Zn", "1d", 0.5, 0.5, 0.5], ["Al", "1b", 0, 0, 0.5], ["Al", "1c", 0.5, 0.5, 0]]}}, "notes_on_the_results": {"notes": ["DFT reaches this structure both by itself and after a learned potential has taken the relaxation's first steps. No distortion of lower symmetry was looked for, except any that an order of spins or orbitals brings, so the crystal may be unstable against one.", "The formation energy is relative to ferromagnetic bcc Fe, fcc Cu, hcp Zn and fcc Al."]}, "run_times": {"relaxation_and_ground_state": ["The learned potential PET-OMat, first guess at the structure, which DFT may not use (8 atoms): 13 s on 4 vCPUs (AMD EPYC).", "r²SCAN single point, 10 runs: from 7 s (8 atoms, 490 k-points, light settings) to 25 s (16 atoms, 250 k-points, spin-polarised, light settings) on 4 vCPUs (Intel Xeon), summing to 2.4 min.", "r²SCAN single point, 6 runs (spin-polarised): from 18 s (16 atoms, 490 k-points) to 74 s (32 atoms, 128 k-points, light settings) on 16 vCPUs (Intel Xeon), summing to 3.0 min.", "r²SCAN relaxation, 5 runs (spin-polarised): from 24 s (8 atoms, 384 k-points, 8 steps) to 2.6 min (16 atoms, 490 k-points, 11 steps) on 16 vCPUs (Intel Xeon), summing to 4.6 min.", "r²SCAN relaxation (8 atoms, 150 k-points, spin-polarised, 5 steps): 25 s on 4 vCPUs (Intel Xeon).", "r²SCAN single point with band energies (8 atoms, 968 k-points, bands at 209 k-points, spin-polarised): 16 s on 16 vCPUs (Intel Xeon).", "Together these used 2.3 vCPU-hours."]}}